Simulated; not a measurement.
{"formula": "CrRu5Ir6", "space_group": "Cmmm", "property": "Mössbauer parameters", "of": {"nucleus": "193Ir"}, "method": {"name": "r²SCAN", "program": "dft", "known_error": "These runs use the DFT code's usual PAW data, as the ground state did."}, "notes": ["The hyperfine field rests on the calculated magnetic order, leaves out its orbital and dipolar parts, which can be as large, and isn't given as a value. It has hardly been tested at this nucleus, and may be several times off.", "Spin–orbit coupling is left out, which can move the gradients at and beside Ir. In our tests it moved some heavy elements' by next to nothing, and Bi's in Bi₂Se₃ by over half.", "The gradients are those of the magnetic state, whose order, uneven filling of the orbitals or slight distortion can give a site a gradient or an asymmetry that the structure's symmetry forbids.", "The remaining notes are on the crystal's structure and ground state.", "r²SCAN puts the magnetic metals Cr, Fe and Co too low in energy beside many of their compounds, so one that has been made can seem unstable, most of all where that element is among its competing phases.", "r²SCAN can give a metal moments that are too large, or that the real one lacks, and can choose the wrong order."], "caution": "Some of these results are doubtful; see the notes after them.", "values": {"sites": {"Ir1": {"isomer_shift_mm_per_s": 0.82, "quadrupole_splitting_mm_per_s": -0.43, "Vzz_1e21_V_per_m2": -2.59, "asymmetry": 0.7, "Vzz_axis": "along b", "contact_hyperfine_field_T": null}, "Ir2": {"isomer_shift_mm_per_s": 0.84, "quadrupole_splitting_mm_per_s": -0.26, "Vzz_1e21_V_per_m2": -1.61, "asymmetry": 0.5, "Vzz_axis": "along a", "contact_hyperfine_field_T": null}}, "mean_isomer_shift_mm_per_s": 0.84}, "structure": {"cell": {"a": 3.808, "b": 11.435, "c": 7.614}, "sites": [["Cr", "2a", 0, 0, 0], ["Ru", "2d", 0, 0, 0.5], ["Ru", "4i", 0, 0.3308, 0], ["Ru", "4j", 0, 0.3336, 0.5], ["Ir", "4l", 0, 0.5, 0.251], ["Ir", "8n", 0, 0.1661, 0.249]], "relaxed_in": "r²SCAN", "starting_structure": "a calculated one from the Alexandria database"}, "ground_state": {"method": "r²SCAN", "program": "dft", "energy_above_hull_meV_per_atom": 56, "magnetic_order": "antiferromagnetic"}, "notes_on_the_results": {"notes": ["The parameters are for atoms at rest. Velocities are for the γ ray of 73 keV. The splitting has the sign of eQVzz, for the ground level's tabulated quadrupole moment Q of +751 mb (Stone, IAEA, INDC(NDS)-0833, 2021). A site's number counts its element's sites in the structure's order.", "At Ir1 the calculation gives a contact hyperfine field of size 20.0 T.", "At Ir2, a coarser mesh of k-points changes the quadrupole splitting by 0.03 mm/s.", "At Ir2 the calculation gives a contact hyperfine field of size 11.2 T.", "By Löwdin's projections in the DFT code, Ir1's d orbitals hold 7.83 electrons, and dxy + dx²−y² − (dxz + dyz)/2 − dz² is +0.04, with z along the axis of Vzz; Ir2's d orbitals hold 7.83 electrons, and dxy + dx²−y² − (dxz + dyz)/2 − dz² is +0.01, with z along the axis of Vzz. These counts move charge from anions to cations, so they compare only between sites with like neighbours, and to about 0.03 electron. A positive imbalance makes Vzz more positive, but uneven p orbitals, which aren't counted, often outweigh it.", "The isomer shift is against Ir metal, from the density at the nucleus by a straight line that is fitted to the measured shifts of 7 sites. So few sites make the known error itself unsure, and five of them are complex ions, which we calculated in salts of our own choice."]}, "run_times": {"this_property": ["r²SCAN single point with electric field gradients (24 atoms, 576 k-points, spin-polarised): 6.0 min on 16 vCPUs (Intel Xeon).", "r²SCAN single point with electric field gradients on a coarser k-mesh as a check (24 atoms, 324 k-points, spin-polarised): 3.7 min on 16 vCPUs (Intel Xeon).", "r²SCAN single point (24 atoms, 324 k-points, spin-polarised): 4.3 min on 16 vCPUs (Intel Xeon).", "Together these used 3.7 vCPU-hours."]}}